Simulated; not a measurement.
{"formula": "YPO4", "space_group": "I4_1/amd", "property": "surface energy and band edges", "of": {"face": "(1 0 0)", "termination": "O, with YPO2 at 1.21 Å beneath it as cut"}, "method": {"name": "r²SCAN on a slab, with HSE06 for the band edges that are marked so", "program": "dft", "known_error": "In our tests on ten faces, ionisation energies were on average 0.4 eV off in HSE06 and 0.8 in r²SCAN, and up to 1.1 and 1.7 too low (MgO), and seven faces' affinities 0.3 and 0.4 eV off on average, and up to 0.9 and 1.2; the surface energy is untested."}, "notes": ["The band edges are the crystal's own, and leave out the face's states in the gap.", "The cut breaks 9.6 Y–O (2.31 Å) bonds per nm², for the two new faces together.", "The slab is bare and stoichiometric. A learned potential (PET-OMat) chose its cut and starting positions, from which r²SCAN relaxed it, with its middle held. A reconstruction may have been missed.", "The remaining notes are on the crystal's structure and ground state.", "The gap in r²SCAN is typically 20 to 30% too narrow, by our tests."], "caution": "Some of these results are doubtful; see the notes after them.", "structure": {"origin_choice": 2, "cell": {"a": 6.904, "c": 6.026}, "sites": [["Y", "4a", 0, 0.75, 0.125], ["P", "4b", 0, 0.25, 0.375], ["O", "16h", 0, 0.0754, 0.2157]], "relaxed_in": "r²SCAN", "starting_structure": "a measured one from the Crystallography Open Database", "slab": {"atoms": 60, "thickness_A": 17.3, "surface_cell": {"a": 6.03, "b": 6.9, "gamma": 90.0}}}, "values": {"surface_energy_J_per_m2": 0.76, "ionisation_energy_eV": 7.94, "electron_affinity_eV": 1.35, "ionisation_energy_hse06_eV": 8.78, "electron_affinity_hse06_eV": 0.96, "gap_at_face_eV": 5.65, "filled_surface_states_above_valence_top_eV": 0.4, "empty_surface_states_below_conduction_bottom_eV": 0.54, "tensile_surface_stress_averaged_over_directions_N_per_m": 1.4, "outer_atoms_move_out_from_slab_middle_A": {"O": -0.02}}, "ground_state": {"method": "r²SCAN", "program": "dft", "energy_above_hull_meV_per_atom": 0, "magnetic_order": "none"}, "notes_on_the_results": {"notes": ["The gap is wider than any in our tests, so the band edges may be off by more than in those.", "The remaining notes are on the crystal's structure and ground state.", "Learned potentials relaxed some other structures of this formula and put them higher, and DFT didn't calculate them, so one may still be lower."]}, "run_times": {"this_property": ["The learned potential PET-OMat, first guess at the structure, which DFT may not use (12 atoms): 11 s on 4 vCPUs (AMD EPYC).", "The learned potential PET-OMat, screening and relaxations of candidate slabs, 3 runs (at most 128 atoms): from 67 s (1 face) to 11 min (14 faces) on 16 vCPUs, summing to 14 min.", "r²SCAN relaxation in a fixed cell, 6 runs (9 k-points, cell with vacuum): from 12 s (36 atoms, 5 steps) to 20 s (60 atoms, 5 steps) on 16 vCPUs (AMD EPYC), summing to 97 s.", "r²SCAN single point, 7 runs: from 8 s (12 atoms, 80 k-points) to 28 s (36 atoms, 9 k-points, cell with vacuum) on 4 vCPUs (AMD EPYC), summing to 2.0 min.", "r²SCAN single point, 5 runs (cell with vacuum): from 14 s (36 atoms, 16 k-points) to 64 s (60 atoms, 16 k-points) on 16 vCPUs, summing to 2.1 min.", "r²SCAN single point with band energies, 3 runs (60 atoms, cell with vacuum): from 41 s (16 k-points, bands at 24 k-points) to 66 s (12 k-points, bands at 16 k-points) on 16 vCPUs, summing to 2.5 min.", "r²SCAN single point with band energies, 2 runs (12 atoms, bands at 1 k-point): 4 s (32 k-points) and 5 s (45 k-points) on 4 vCPUs (AMD EPYC).", "HSE06 single point with band energies (12 atoms, 32 k-points, bands at 3 k-points): 7 s on 16 vCPUs (AMD EPYC).", "HSE06 single point, 3 runs (36 atoms, cell with vacuum): from 2.4 min (4 k-points) to 3.9 min (9 k-points) on 16 vCPUs (AMD EPYC), summing to 9.0 min.", "Together these used 7.9 vCPU-hours.", "These runs were for 3 cuts of its faces together."]}}